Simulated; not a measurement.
{"formula": "Sr3P14", "space_group": "P2_1/c", "property": "surface energy and band edges", "of": {"face": "(0 0 1)", "termination": "2 P (out of 3 P), with 2 P at 0.40 Å, P at 1.28 Å, P (out of 3 P) at 2.15 Å and Sr at 2.43 Å beneath it as cut"}, "method": {"name": "r²SCAN on a slab", "program": "dft"}, "notes": ["The cut isn't flat, but goes round some atoms.", "The cut breaks 12.2 Sr–P (3.16 to 3.36 Å) bonds per nm², for the two new faces together.", "The slab is bare and stoichiometric. A learned potential (PET-OMat) chose its cut and starting positions, from which r²SCAN relaxed it, with its middle held.", "The remaining notes are on the crystal's structure and ground state.", "The gap in r²SCAN is typically 20 to 30% too narrow, by our tests."], "caution": "Some of these results are doubtful; see the notes after them.", "structure": {"cell": {"a": 6.386, "b": 12.804, "c": 11.782, "beta": 122.72}, "sites": [["Sr", "2a", 0, 0, 0], ["Sr", "4e", 0.1954, 0.1578, 0.3872], ["P", "4e", 0.0273, 0.1472, 0.6461], ["P", "4e", 0.2454, 0.2273, 0.1376], ["P", "4e", 0.2526, 0.0021, 0.684], ["P", "4e", 0.2792, 0.0822, 0.859], ["P", "4e", 0.3796, 0.7079, 0.7287], ["P", "4e", 0.3888, 0.6758, 0.5485], ["P", "4e", 0.4266, 0.5516, 0.8186]], "relaxed_in": "r²SCAN", "starting_structure": "a calculated one from the Materials Project", "slab": {"atoms": 102, "thickness_A": 29.7, "surface_cell": {"a": 6.39, "b": 12.8, "gamma": 90.0}}}, "values": {"surface_energy_J_per_m2": null, "ionisation_energy_eV": null, "electron_affinity_eV": null}, "ground_state": {"method": "r²SCAN", "program": "dft", "energy_above_hull_meV_per_atom": 3, "magnetic_order": "none"}, "notes_on_the_results": {"notes": ["More than 3.5 Å below the face, neighbouring atoms move 1.0 Å against each other as the slab relaxes, so it may no longer be a piece of this crystal. So its figures are unreliable, and none is given as a value."], "on_the_method": {"known_error": "None applies, since it gives no value."}}, "run_times": {"this_property": ["The learned potential PET-OMat, first guess at the structure, which DFT may not use (34 atoms): 11 s on 4 vCPUs (AMD EPYC).", "The learned potential PET-OMat, screening and relaxations of candidate slabs, 3 runs (at most 128 atoms): from 84 s (1 face) to 5.0 min (12 faces) on 16 vCPUs, summing to 8.1 min.", "r²SCAN relaxation in a fixed cell (68 atoms, 3 k-points, cell with vacuum, 6 steps): 4 s on one H100 GPU.", "r²SCAN single point, 2 runs: 27 s (34 atoms, 32 k-points) and 82 s (68 atoms, 8 k-points, cell with vacuum) on 4 vCPUs.", "r²SCAN relaxation in a fixed cell, 5 runs (cell with vacuum): from 61 s (102 atoms, 3 k-points, 7 steps) to 2.7 min (102 atoms, 6 k-points, 10 steps) on 16 vCPUs (Intel Xeon), summing to 7.9 min.", "r²SCAN single point, 11 runs: from 15 s (34 atoms, 24 k-points) to 8.0 min (102 atoms, 45 k-points, cell with vacuum) on 16 vCPUs (Intel Xeon), summing to 20 min.", "r²SCAN single point with band energies, 3 runs (cell with vacuum): from 2.5 min (102 atoms, 8 k-points, bands at 17 k-points) to 4.8 min (136 atoms, 6 k-points, bands at 14 k-points) on 16 vCPUs (Intel Xeon), summing to 12 min.", "r²SCAN single point with band energies, 2 runs (34 atoms, 12 k-points, bands at 1 k-point): 28 to 30 s each on 4 vCPUs (Intel Xeon).", "HSE06 single point with band energies (34 atoms, 12 k-points, bands at 6 k-points): 30 s on 32 vCPUs (AMD EPYC).", "HSE06 single point (68 atoms, 2 k-points, cell with vacuum): 78 s on 16 vCPUs (Intel Xeon).", "Together these used 14 vCPU-hours and 4 s of an H100.", "These runs were for 4 cuts of its faces together."]}}